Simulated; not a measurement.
{"formula": "Ag2O", "space_group": "Pn-3m", "property": "effective masses", "method": {"name": "r²SCAN without spin–orbit coupling or phonons, as the bare bands' conductivity masses, averaged over each edge's carriers at 300 K", "program": "The DFT code and BoltzTraP2 26.3.1"}, "notes": ["The distance to the next band is the least at one k-point, among the states within 0.1 eV of the edge.", "The remaining notes are on the crystal's structure and ground state.", "r²SCAN puts Cu's and Ag's filled d levels too high, so such a compound's gap is typically 0.8 to 1.5 eV too narrow, and can close."], "caution": "Some of these results are doubtful; see the notes after them.", "structure": {"origin_choice": 2, "cell": {"a": 4.757}, "sites": [["Ag", "4b", 0, 0, 0], ["O", "2a", 0.25, 0.25, 0.25]], "relaxed_in": "r²SCAN", "starting_structure": "a measured one from the Crystallography Open Database"}, "values": {"electron_mass_mₑ": 0.53, "electron_density_of_states_mass_mₑ": 0.52, "effective_density_of_conduction_states_at_300_K_per_cm3": 9.5e+18, "conduction_bottom_at": "Γ", "distance_to_the_next_conduction_band_eV": 2.23, "hole_mass_mₑ": 1.1, "hole_density_of_states_mass_mₑ": 2.6, "effective_density_of_valence_states_at_300_K_per_cm3": 1e+20, "valence_top_at": "Γ", "distance_to_the_next_valence_band_eV": 0.0}, "measured": ["Measured: electron mass 0.7 m_e."], "ground_state": {"method": "r²SCAN", "program": "dft", "energy_above_hull_meV_per_atom": 0, "magnetic_order": "none"}, "notes_on_the_results": {"notes": ["Three bands meet at the valence top.", "The gap of these bands, 0.24 eV, is well under HSE06's with spin–orbit coupling, 0.99, so their edges may be other states than the real ones, or have other shapes."], "on_the_method": {"known_error": "These bands' gap is far from HSE06's, which our tests don't cover, and a light band's mass can then be off by a factor of two or more."}}, "run_times": {"this_property": ["r²SCAN single point with band energies, 6 runs (6 atoms, 256 k-points): from 2 s (bands at 28 k-points) to 9 s (bands at 320 k-points) on 4 vCPUs, summing to 33 s.", "BoltzTraP2, band interpolation and Boltzmann transport (6 atoms, 4 bands, 199 irreducible k-points): 9 s on 4 vCPUs (Intel Xeon).", "Together these used 2.8 vCPU-minutes."]}}